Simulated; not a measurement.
{"formula": "DySc2In3Te6", "space_group": "C2/m", "property": "band gap", "method": {"name": "HSE06, without phonons or spin–orbit coupling", "program": "our DFT code", "known_error": "In our tests HSE06 closed several narrow gaps, of up to 0.3 eV, and an optical one of 0.75 eV. A zero can also be false where the real crystal has a lower symmetry."}, "notes": ["The calculation keeps the crystal's symmetry, so it could miss a gap that needs orbitals or charges to order, or atoms to pair.", "The remaining notes are on the crystal's structure and ground state.", "Dy is calculated as trivalent, with its 4f electrons held in the core, so their moment and levels are left out. Its PAW file is pslibrary's, regenerated with an added f projector that was set by agreement with VASP.", "The ground state's values with spin–orbit coupling are our DFT code's without it, plus the changes that VASP finds in r²SCAN, since our DFT code can't add it with our PAW files that hold 4f electrons in the core."], "caution": "Some of these results are doubtful; see the notes after them.", "values": {"band_gap_eV": 0.0}, "structure": {"cell": {"a": 7.371, "b": 12.751, "c": 8.296, "beta": 107.21}, "sites": [["Dy", "2a", 0, 0, 0], ["Sc", "4g", 0, 0.3327, 0], ["In", "2d", 0, 0.5, 0.5], ["In", "4h", 0, 0.1623, 0.5], ["Te", "4i", 0.274, 0, 0.7879], ["Te", "8j", 0.2444, 0.1721, 0.2168]], "relaxed_in": "r²SCAN+rVV10", "starting_structure": "a calculated one from the Alexandria database"}, "ground_state": {"method": "r²SCAN+rVV10", "program": "our DFT code", "energy_above_hull_meV_per_atom": 25, "band_gap_eV": 0.0, "band_gap_with_spin_orbit_eV": 0.0, "magnetic_order_without_4f_moments": "none"}, "notes_on_the_results": {"notes": ["The valence and conduction bands overlap, by at least 0.14 eV.", "With spin–orbit coupling a gap may open where bands touch or cross."]}, "run_times": {"this_property": ["Our DFT code, HSE06 single point with band energies (12 atoms, 45 k-points, bands at 7 k-points): 10 min on 16 vCPUs (Intel Xeon)."]}}